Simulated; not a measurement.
{"formula": "Sr2GaNbO6", "space_group": "C2/m", "property": "band gap under pressure", "method": {"name": "r²SCAN, from cells of slightly less and more volume with the shape and atoms relaxed, at 0 K", "program": "dft", "known_error": "In our tests of r²SCAN on nine mostly stiff crystals without moments, the gap's dE/d ln V was on average 1.0 eV from the measured one and its dE/dP 7 meV per GPa, though a soft crystal's error per GPa can be many times that."}, "notes": ["The remaining notes are on the crystal's structure and ground state.", "In a wide-gap oxide of Ti, V, Nb, Ta, Mo or W, the gap in r²SCAN is typically 0 to 15% below the measured edge of absorption, by our tests."], "caution": "Some of these results are doubtful; see the notes after them.", "values": {"gap_slope_with_pressure_meV_per_GPa": 17.7, "gap_slope_with_log_volume_eV": -3.14, "least_direct_gap_slope_with_log_volume_eV": -3.16, "hydrostatic_bulk_modulus_GPa": 178}, "structure": {"cell": {"a": 9.652, "b": 5.574, "c": 5.593, "beta": 125.4}, "sites": [["Sr", "4i", 0.2503, 0, 0.7516], ["Ga", "2a", 0, 0, 0], ["Nb", "2d", 0, 0.5, 0.5], ["O", "4i", 0.2499, 0, 0.2887], ["O", "8j", 0.0199, 0.2498, 0.7699]], "relaxed_in": "r²SCAN", "starting_structure": "a calculated one from the Alexandria database"}, "ground_state": {"method": "r²SCAN", "program": "dft", "energy_above_hull_meV_per_atom": 0, "band_gap_eV": 3.9, "magnetic_order": "none"}, "notes_on_the_results": {"notes": ["With 2% less and more volume (steps of 0.02 in ln V), and the shape and atoms relaxed, the pressure changes by +3.71 and −3.39 GPa, which is a bulk modulus of 178 GPa. Each 1% of volume changes a by 0.34%, b by 0.34% and c by 0.30%, and the angles too.", "The r²SCAN gap changes by +63 meV when squeezed and by −62 meV when stretched, so dE/d ln V is −3.14 eV and dE/dP is 17.7 meV per GPa.", "The least direct gap changes by +64 meV when squeezed and by −62 meV when stretched, so its dE/d ln V is −3.16 eV and its dE/dP is 17.8 meV per GPa.", "Its elastic constants didn't settle whether the structure is mechanically stable, and these results are for it with its symmetry kept.", "The remaining notes are on the crystal's structure and ground state.", "The crystal's relaxation began in space group P2_1/c with 20 atoms in the primitive cell, and ended within 0.03 Å of the higher symmetry of space group C2/m."]}, "run_times": {"this_property": ["r²SCAN relaxation in a fixed cell, 7 runs (10 atoms, 300 k-points): from 5 s (1 step) to 13 s (4 steps) on 16 vCPUs (AMD EPYC), summing to 71 s.", "r²SCAN single point with band energies, 3 runs (10 atoms, 4×4×4 k-mesh): from 17 s (bands at 66 k-points) to 19 s (bands at 73 k-points) on 4 vCPUs (AMD EPYC), summing to 54 s.", "Together these used 23 vCPU-minutes."]}}